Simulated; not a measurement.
{"formula": "RuP2", "space_group": "Pnnm", "property": "the gap and the moments in a hybrid functional", "method": {"name": "a hybrid functional, starting from the crystal as relaxed in r²SCAN", "program": "dft", "settings": {"hybrid": "r2SCANh"}, "run_in": "r²SCANh", "as_run": ["The DFT code calculated the crystal as relaxed in r²SCAN, with no atom moved, in r²SCANh, which has 10% exact exchange at every range, with the rest of exchange and correlation from r²SCAN."], "in_general": "Bands and any moments are made self-consistent in the hybrid from the ground state's magnetic order, with atoms held and without spin–orbit coupling. The less a crystal screens, the more exact exchange it needs. In our tests against 125 nonmagnetic solids' measured gaps, HSE06 was mostly nearer where PBE0 gave under 5 eV, which averaged 0.5 too wide. PBE0 was nearer above. Beyond 6.5 eV both fell short. The DFT code gives the levels and the moments, and our own scripts find the band edges among them."}, "notes": ["The DFT code calculated the crystal as relaxed in r²SCAN, with no atom moved, in r²SCANh, which has 10% exact exchange at every range, with the rest of exchange and correlation from r²SCAN."], "structure": {"cell": {"a": 5.116, "b": 5.902, "c": 2.896}, "sites": [["Ru", "2a", 0, 0, 0], ["P", "4g", 0.1628, 0.3736, 0]], "relaxed_in": "r²SCAN", "starting_structure": "a measured one from the Crystallography Open Database"}, "values": {"band_gap_by_r²SCANh_in_eV": 1.07}, "notes_on_the_results": {"notes": ["Band gap (r²SCANh): 1.07 eV, indirect, from a point near k = (0.49, 0.5, 0.14) to a point near k = (0, 0, 0.22). The least direct gap is 1.69 eV, at a point near k = (0, 0.27, 0.24). r²SCAN's own gap is 0.62 eV, and its least direct gap is 1.12 eV. Here k is in the reciprocal axes of the conventional cell."]}, "run_times": {"this_calculation": ["r²SCANh single point (6 atoms, 250 k-points): 15 s on 16 vCPUs (Intel Xeon).", "r²SCANh single point with band energies (6 atoms, 250 k-points, bands at 7 k-points): 19 s on 16 vCPUs (Intel Xeon).", "Together these used 9.1 vCPU-minutes."]}}